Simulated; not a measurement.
{"formula": "MoN", "space_group": "P6_3mc", "property": "the elastic constants, and the bulk, shear and Young's moduli", "method": {"name": "small strains, starting from the crystal as relaxed in r²SCAN+D4", "program": "our DFT code", "run_in": "r²SCAN+D4", "as_run": ["Our DFT code strained the relaxed crystal, in r²SCAN+D4."], "in_general": "The cell is strained slightly along each independent direction, its atoms are relaxed, and the elastic constants are read from the stresses, in the ground state's own method and magnetic order. The moduli are Hill's means for a dense polycrystal at 0 K. They say how a perfect crystal gives at first, and nothing of when it yields or breaks. Our DFT code, VASP or ABINIT gives the forces and stresses, and our own scripts fit the constants to them. Outside our DFT code they also relax the atoms, and they correct VASP's stress for its cutoff."}, "notes": ["Our DFT code strained the relaxed crystal, in r²SCAN+D4."], "caution": "Some of these results are doubtful; see the notes after them.", "values": {"bulk_modulus_in_GPa": 366, "shear_modulus_in_GPa": 209, "Young's_modulus_in_GPa": 528}, "structure": {"cell": {"a": 5.72, "c": 5.625}, "sites": [["Mo", "2a", 0, 0, 0], ["Mo", "6c", 0.4862, 0.5138, 0.0063], ["N", "2b", "1/3", "2/3", 0.7312], ["N", "6c", 0.1665, 0.8335, 0.2626]], "relaxed_in": "r²SCAN+D4", "starting_structure": "a measured one from the Crystallography Open Database"}, "notes_on_the_results": {"notes": ["Elastic constants in GPa (atoms relaxed under strains of about 2%, x along a and y in the plane of a and b): C₁₁ = 565, C₁₂ = 251, C₁₃ = 228, C₃₃ = 770, C₄₄ = 262.", "A polycrystal, by Hill's mean: bulk modulus 366 GPa, shear modulus 209 GPa, Young's modulus 528 GPa, Poisson's ratio 0.26.", "A strain moves atoms by up to 0.12 Å, so a constant may depend on the strain's size.", "A scan of these strained cells with the program dftd4 found no sharp step in D4."]}, "run_times": {"this_calculation": ["Our DFT code, r²SCAN+D4 relaxation in a fixed cell for the elastic constants, 11 runs (16 atoms, 12×12×12 k-mesh): from 41 s (4 steps) to 17 min (12 steps) on 16 vCPUs, summing to 58 min.", "Our DFT code, r²SCAN+D4 single point for the elastic constants (16 atoms, 12×12×12 k-mesh): 11 s on 16 vCPUs (AMD EPYC).", "dftd4, D4 dispersion coefficients under strain (16 atoms): 1 s on 4 vCPUs (AMD EPYC).", "Together these used 15 vCPU-hours."]}}